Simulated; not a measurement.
{"formula": "CsNaMg2Bi2", "space_group": "P4mm", "property": "relaxed structure and formation energy", "method": {"name": "r²SCAN+rVV10", "program": "dft"}, "notes": ["The hull is built from a list of measured and predicted phases of these elements, in the same method. Most of those were relaxed by a learned potential and then loosely by DFT, which in a few left the potential's cell as it was.", "Without spin–orbit coupling, which lowers free atoms of Tl, Pb, Bi and Po, the cohesive energy is too high.", "A label such as Bi1 counts that element's sites, in the structure's order.", "The formation energy is relative to bcc Cs, bcc Na, hcp Mg and rhombohedral Bi.", "Our list of phases has no other structure of this formula, so none was compared.", "Without spin–orbit coupling, the gap in r²SCAN+rVV10 of a compound of Pb, Bi or Po can be far wider than the real one, as it is in PbTe and Bi₂Te₃.", "With spin–orbit coupling a gap in r²SCAN+rVV10 is usually too narrow, so it needn't be nearer the real one than the gap without."], "caution": "Some of these results are doubtful; see the notes after them.", "structure": {"cell": {"a": 4.798, "c": 9.255}, "sites": [["Cs", "1a", 0, 0, 0], ["Na", "1b", 0.5, 0.5, 0.357], ["Mg", "2c", 0.5, 0, 0.6227], ["Bi", "1a", 0, 0, 0.4225], ["Bi", "1b", 0.5, 0.5, 0.8045]], "relaxed_in": "r²SCAN+rVV10", "before_relaxation": {"source": "a calculated one from the Open Quantum Materials Database", "space_group": "P4mm", "cell": {"a": 4.876, "c": 8.957}, "sites": [["Cs", "1a", 0, 0, 0], ["Na", "1b", 0.5, 0.5, 0.3449], ["Mg", "2c", 0.5, 0, 0.627], ["Bi", "1a", 0, 0, 0.4222], ["Bi", "1b", 0.5, 0.5, 0.8164]]}}, "values": {"formation_energy_eV_per_atom": -0.551, "energy_above_hull_meV_per_atom": 30, "cohesive_energy_eV_per_atom": 2.32, "band_gap_eV": 0.56, "gap_is_direct": false, "least_direct_gap_eV": 0.64, "density_g_per_cm3": 4.85, "volume_Å3_per_atom": 35.51, "magnetic_order": "none", "formation_energy_with_spin_orbit_eV_per_atom": -0.531, "band_gap_with_spin_orbit_eV": 0.0, "states_at_fermi_level_with_spin_orbit_per_eV_per_atom": null, "dimensions_of_bonding": 3, "is_polar": true, "nearest_neighbours_Å": {"Mg–Bi": 2.93, "Na–Mg": 3.44, "Cs–Bi": 3.85}, "neighbours": {"Cs": "5 Bi (4 at 3.85 and 1 at 3.91 Å), 4 Mg at 4.24 Å, 4 Na at 4.74 Å and 4 Cs at 4.80 Å", "Na": "4 Mg at 3.44 Å, 4 Bi at 3.45 Å and 4 Cs at 4.74 Å [1 more Bi at 4.14 Å]", "Mg": "4 Bi (2 at 2.93 and 2 at 3.03 Å), 4 Mg at 3.39 Å, 2 Na at 3.44 Å and 2 Cs at 4.24 Å", "Bi1": "4 Mg at 3.03 Å, 4 Na at 3.45 Å and 1 Cs at 3.91 Å", "Bi2": "4 Mg at 2.93 Å and 4 Cs at 3.85 Å"}, "lowest_mixture_of_other_formulas": [{"formula": "CsMgBi", "space_group": "P4/nmm", "share_of_atoms": 0.5, "formation_energy_eV_per_atom": -0.643, "structure_is_by_analogy": true}, {"formula": "NaMgBi", "space_group": "P4/nmm", "share_of_atoms": 0.5, "formation_energy_eV_per_atom": -0.52, "structure_is_by_analogy": true}], "energy_above_that_mixture_meV_per_atom": 30}, "notes_on_the_results": {"notes": ["DFT reaches this structure both by itself and after a learned potential has taken the relaxation's first steps. No distortion of lower symmetry was looked for, except any that an order of spins or orbitals brings, so the crystal may be unstable against one.", "The values with spin–orbit coupling rest on a further run, with no atom moved. All the others leave it out. In our tests on four compounds of Pb, formation energies lay 0.12 eV per atom below measured enthalpies on average without the coupling, and 0.03 below with it. Its states at the Fermi level have no value with spin–orbit coupling, since the mesh of k-points doesn't resolve so few.", "With a gap as narrow as this crystal's, r²SCAN+rVV10 can put the wrong valley lowest, as it does in Ge.", "No moments survive from a start with parallel spins.", "The band gap is indirect, from Z to Γ. The least direct gap lies at Γ.", "With spin–orbit coupling any gap is at most 0.04 eV."], "on_the_method": {"known_error": "On compounds with a large volume per atom in our tests, it missed measured formation enthalpies by 0.06 eV per atom and volumes by 1.7% on average. Its competing phases and elements may have used any of our builds. Put on one zero, their energies agreed within 0.13 meV per atom in nine of ten, but about one magnetic run in fifty ended in another state."}}, "run_times": {"relaxation_and_ground_state": ["The learned potential PET-MAD, first guess at the structure, which DFT may not use (6 atoms): 14 s on 4 vCPUs (AMD EPYC).", "r²SCAN+rVV10 single point, 3 runs (6 atoms): from 7 s (64 k-points) to 13 s (75 k-points, spin-polarised) on 4 vCPUs (Intel Xeon), summing to 30 s.", "r²SCAN+rVV10 relaxation, 3 runs (6 atoms): from 14 s (75 k-points, 4 steps) to 24 s (192 k-points, 2 steps) on 4 vCPUs (Intel Xeon), summing to 62 s.", "r²SCAN+rVV10 single point with band energies, 2 runs (6 atoms, 100 k-points): 8 s (bands at 6 k-points) and 21 s (bands at 65 k-points) on 4 vCPUs (Intel Xeon).", "r²SCAN+rVV10+SOC single point with band energies (6 atoms, 64 k-points, bands at 10 k-points): 9 s on 16 vCPUs (Intel Xeon).", "r²SCAN+rVV10+SOC single point with density of states (6 atoms, 108 k-points, 864-point k-mesh for the density of states): 62 s on 16 vCPUs (Intel Xeon).", "Together these used 28 vCPU-minutes."]}}